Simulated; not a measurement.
{"series": "Guests in place of Mo at the coincidence interface of tetragonal MoSi2(110) with Ti-terminated TiN(111)", "what_changes": "the guest", "about": "These values are gathered from the members' own records, and the series may have further members that aren't given here. A pair of members is compared in the methods that have both. The methods disagree on it if two put it in opposite orders, each by more than any stated margin, and it's otherwise too close to tell if one is within that margin. Signs are counted likewise. A percentage is null where the mean size is within the margin. Agreement between methods doesn't show that they're right.", "quantities": [{"quantity": "segregation energy, in eV: the guest's lowest form at the interface less its lowest in the bulk, so negative where it's bound", "methods_and_checks": [{"for": ["Mg in place of Mo", "Al in place of Mo", "Si in place of Mo", "P in place of Mo", "S in place of Mo", "Cl in place of Mo", "Ti in place of Mo", "Ni in place of Mo", "Cu in place of Mo", "Ru in place of Mo", "W in place of Mo"], "about": "r²SCAN relaxations, from a learned potential's search, with the other methods as single points on those structures, scaled to their own lattices. They're at 0 K, with one guest in a small periodic cell. A guest is kept to its named sort of site, in the bulk too, though it may prefer another. In our tests on 6 cases at interfaces, twice the area moved the lowest segregation energy by 0.04 eV on average (8% of the mean size, and at most 0.11 eV), and the change in the work of separation by 0.07 eV on average (8% of the mean size, and at most 0.18 eV). Harder searches on other potentials found a form over 0.05 eV lower, in the bulk or at the interface, in none of 20 random cases, and on the faces in 4 of 20. None of those tests had a compound wire or SiO2. The perfect crystal's energy, from which a segregation energy counts, is corrected to a cell of 432 sites, by a method's own change there, or else by that of r²SCAN (or RPBE, for RPBE+D4). In MoSi2 and WSi2 a defect's energy can converge slowly with the cell's size. So a weak binding's sign may differ at a lower coverage. Too few measurements could be compared to pass or fail our segregation energies at interfaces. Against the only one, a loosely measured enthalpy at Al's interface with Al₂O₃, r²SCAN bound the guest too weakly, by 57% of the measured size."}, {"for": ["Mn in place of Mo", "Co in place of Mo"], "about": "r²SCAN relaxations, from a learned potential's search, with the other methods as single points on those structures, scaled to their own lattices. They're at 0 K, with one guest in a small periodic cell. A guest is kept to its named sort of site, in the bulk too, though it may prefer another. In our tests on 6 cases at interfaces, twice the area moved the lowest segregation energy by 0.04 eV on average (8% of the mean size, and at most 0.11 eV), and the change in the work of separation by 0.07 eV on average (8% of the mean size, and at most 0.18 eV). Harder searches on other potentials found a form over 0.05 eV lower, in the bulk or at the interface, in none of 20 random cases, and on the faces in 4 of 20. None of those tests had a compound wire or SiO2. The perfect crystal's energy, from which a segregation energy counts, is corrected to a cell of 432 sites, by a method's own change there, or else by that of r²SCAN (or RPBE, for RPBE+D4). In MoSi2 and WSi2 a defect's energy can converge slowly with the cell's size. So a weak binding's sign may differ at a lower coverage. Too few measurements could be compared to pass or fail our segregation energies at interfaces. Against the only one, a loosely measured enthalpy at Al's interface with Al₂O₃, r²SCAN bound the guest too weakly, by 57% of the measured size."}], "members": [{"member": "Mg in place of Mo", "r²SCAN": -1.36, "PBEsol": -1.33, "RPBE": -1.25}, {"member": "Al in place of Mo", "r²SCAN": -2.09, "PBEsol": -2.0, "RPBE": -1.92}, {"member": "Si in place of Mo", "r²SCAN": -3.77, "PBEsol": -3.46, "RPBE": -3.41}, {"member": "P in place of Mo", "r²SCAN": -3.91, "PBEsol": -3.57, "RPBE": -3.4}, {"member": "S in place of Mo", "r²SCAN": -3.52, "PBEsol": -3.23, "RPBE": -3.13}, {"member": "Cl in place of Mo", "r²SCAN": -3.29, "PBEsol": -3.08, "RPBE": -3.01}, {"member": "Ti in place of Mo", "note": "In r²SCAN, at the interface, the final single point has forces of up to 0.27 eV/Å, so the form may lie somewhat lower.", "r²SCAN": -0.24, "PBEsol": -0.16, "RPBE": -0.17}, {"member": "Mn in place of Mo", "r²SCAN": -0.74, "PBEsol": -0.57, "RPBE": -0.61}, {"member": "Co in place of Mo", "r²SCAN": -1.82, "PBEsol": -1.93, "RPBE": -1.78}, {"member": "Ni in place of Mo", "r²SCAN": -2.3, "PBEsol": -2.13, "RPBE": -2.02}, {"member": "Cu in place of Mo", "r²SCAN": -2.29, "PBEsol": -2.14, "RPBE": -2.02}, {"member": "Ru in place of Mo", "r²SCAN": -0.84, "PBEsol": -0.83, "RPBE": -0.83}, {"member": "W in place of Mo", "r²SCAN": -0.05, "PBEsol": -0.05, "RPBE": -0.05}], "agreement": {"margin": 0.05, "PBEsol against r²SCAN": {"on_each_member's_sign": {"agree": 12, "disagree": 0, "too_close_to_tell": 1}, "on_each_pair's_order": {"agree": 77, "disagree": 0, "too_close_to_tell": 1}, "mean_difference": 0.134, "mean_absolute_difference_as_percent_of_the_mean_size": 7.5, "mean_absolute_difference_in_changes_between_members_as_percent_of_their_mean_size": 10.0}, "RPBE against r²SCAN": {"on_each_member's_sign": {"agree": 12, "disagree": 0, "too_close_to_tell": 1}, "on_each_pair's_order": {"agree": 76, "disagree": 0, "too_close_to_tell": 2}, "mean_difference": 0.202, "mean_absolute_difference_as_percent_of_the_mean_size": 10.0, "mean_absolute_difference_in_changes_between_members_as_percent_of_their_mean_size": 11.9}}}, {"quantity": "change in the ideal work of separation, in eV for each guest, when the interface is parted into two free faces, with the guest on the face of the wire", "methods_and_checks": [{"for": ["Mg in place of Mo", "Al in place of Mo", "Si in place of Mo", "P in place of Mo", "S in place of Mo", "Cl in place of Mo", "Ti in place of Mo", "Ni in place of Mo", "Cu in place of Mo", "Ru in place of Mo", "W in place of Mo"], "about": "r²SCAN relaxations, from a learned potential's search, with the other methods as single points on those structures, scaled to their own lattices. They're at 0 K, with one guest in a small periodic cell. A guest is kept to its named sort of site, in the bulk too, though it may prefer another. In our tests on 6 cases at interfaces, twice the area moved the lowest segregation energy by 0.04 eV on average (8% of the mean size, and at most 0.11 eV), and the change in the work of separation by 0.07 eV on average (8% of the mean size, and at most 0.18 eV). Harder searches on other potentials found a form over 0.05 eV lower, in the bulk or at the interface, in none of 20 random cases, and on the faces in 4 of 20. None of those tests had a compound wire or SiO2. This sort missed its lab check, of the sign of a guest's effect on adhesion. With the guest in the lowest form that counted on either face, r²SCAN (in some cases r²SCAN+rVV10) had the right sign in 12 of 13 cases where it lowers a measured adhesion, and in 6 of 11 where it raises one (3 of 11 before we found values on oxides' faces unsound, and stopped counting them). With the guest kept on the wire's face those were 9 of 13 and 9 of 11. Most of the measurements are loose, and a bare face can be far more reactive than a real one."}, {"for": ["Mn in place of Mo", "Co in place of Mo"], "about": "r²SCAN relaxations, from a learned potential's search, with the other methods as single points on those structures, scaled to their own lattices. They're at 0 K, with one guest in a small periodic cell. A guest is kept to its named sort of site, in the bulk too, though it may prefer another. In our tests on 6 cases at interfaces, twice the area moved the lowest segregation energy by 0.04 eV on average (8% of the mean size, and at most 0.11 eV), and the change in the work of separation by 0.07 eV on average (8% of the mean size, and at most 0.18 eV). Harder searches on other potentials found a form over 0.05 eV lower, in the bulk or at the interface, in none of 20 random cases, and on the faces in 4 of 20. None of those tests had a compound wire or SiO2. This sort missed its lab check, of the sign of a guest's effect on adhesion. With the guest in the lowest form that counted on either face, r²SCAN (in some cases r²SCAN+rVV10) had the right sign in 12 of 13 cases where it lowers a measured adhesion, and in 6 of 11 where it raises one (3 of 11 before we found values on oxides' faces unsound, and stopped counting them). With the guest kept on the wire's face those were 9 of 13 and 9 of 11. Most of the measurements are loose, and a bare face can be far more reactive than a real one."}], "members": [{"member": "Mg in place of Mo", "note": "In r²SCAN, PBEsol and RPBE, on the faces, the cell without the guest is magnetic, and the guest can change its moments. The clean MoSi2 parts more easily within itself, so this isn't where the joint would break, and its own atoms may also gain by staying on the other face.", "r²SCAN": -1.69, "PBEsol": -1.61, "RPBE": -1.51}, {"member": "Al in place of Mo", "note": "In r²SCAN, PBEsol and RPBE, on the faces, the cell without the guest is magnetic, and the guest can change its moments. The clean MoSi2 parts more easily within itself, so this isn't where the joint would break, and its own atoms may also gain by staying on the other face.", "r²SCAN": -1.05, "PBEsol": -1.06, "RPBE": -0.95}, {"member": "Si in place of Mo", "note": "In r²SCAN, PBEsol and RPBE, on the faces, the cell without the guest is magnetic, and the guest can change its moments. The clean MoSi2 parts more easily within itself, so this isn't where the joint would break, and its own atoms may also gain by staying on the other face.", "r²SCAN": -0.44, "PBEsol": -0.55, "RPBE": -0.44}, {"member": "P in place of Mo", "note": "In r²SCAN, PBEsol and RPBE, on the faces, the cell without the guest is magnetic, and the guest can change its moments. The clean MoSi2 parts more easily within itself, so this isn't where the joint would break, and its own atoms may also gain by staying on the other face.", "r²SCAN": -1.77, "PBEsol": -1.45, "RPBE": -1.73}, {"member": "S in place of Mo", "note": "In r²SCAN, PBEsol and RPBE, on the faces, the cell without the guest is magnetic, and the guest can change its moments. The clean MoSi2 parts more easily within itself, so this isn't where the joint would break, and its own atoms may also gain by staying on the other face.", "r²SCAN": -3.01, "PBEsol": -2.72, "RPBE": -2.9}, {"member": "Cl in place of Mo", "note": "In r²SCAN, PBEsol and RPBE, on the faces, the cell without the guest is magnetic, and the guest can change its moments. The clean MoSi2 parts more easily within itself, so this isn't where the joint would break, and its own atoms may also gain by staying on the other face.", "r²SCAN": -3.53, "PBEsol": -3.2, "RPBE": -3.41}, {"member": "Ti in place of Mo", "note": "In r²SCAN, at the interface, the final single point has forces of up to 0.27 eV/Å, so the form may lie somewhat lower. In r²SCAN, PBEsol and RPBE, on the faces, the cell without the guest is magnetic, and the guest can change its moments. The clean MoSi2 parts more easily within itself, so this isn't where the joint would break, and its own atoms may also gain by staying on the other face.", "r²SCAN": -0.69, "PBEsol": -0.66, "RPBE": -0.64}, {"member": "Mn in place of Mo", "r²SCAN": -0.64, "PBEsol": -0.3, "RPBE": -0.37}, {"member": "Co in place of Mo", "r²SCAN": -0.54, "PBEsol": -0.55, "RPBE": -0.48}, {"member": "Ni in place of Mo", "note": "In r²SCAN, PBEsol and RPBE, on the faces, the cell without the guest is magnetic, and the guest can change its moments. The clean MoSi2 parts more easily within itself, so this isn't where the joint would break, and its own atoms may also gain by staying on the other face.", "r²SCAN": -0.58, "PBEsol": -0.59, "RPBE": -0.52}, {"member": "Cu in place of Mo", "note": "In r²SCAN, PBEsol and RPBE, on the faces, the cell without the guest is magnetic, and the guest can change its moments. The clean MoSi2 parts more easily within itself, so this isn't where the joint would break, and its own atoms may also gain by staying on the other face.", "r²SCAN": -0.74, "PBEsol": -0.74, "RPBE": -0.68}, {"member": "Ru in place of Mo", "note": "In r²SCAN, PBEsol and RPBE, on the faces, the cell without the guest is magnetic, and the guest can change its moments. The clean MoSi2 parts more easily within itself, so this isn't where the joint would break, and its own atoms may also gain by staying on the other face.", "r²SCAN": -0.83, "PBEsol": -0.77, "RPBE": -0.72}, {"member": "W in place of Mo", "note": "In r²SCAN, PBEsol and RPBE, on the faces, the cell without the guest is magnetic, and the guest can change its moments. The clean MoSi2 parts more easily within itself, so this isn't where the joint would break, and its own atoms may also gain by staying on the other face.", "r²SCAN": 0.05, "PBEsol": 0.06, "RPBE": 0.05}], "agreement": {"margin": 0.05, "PBEsol against r²SCAN": {"on_each_member's_sign": {"agree": 12, "disagree": 0, "too_close_to_tell": 1}, "on_each_pair's_order": {"agree": 68, "disagree": 4, "too_close_to_tell": 6}, "mean_difference": 0.102, "mean_absolute_difference_as_percent_of_the_mean_size": 10.3, "mean_absolute_difference_in_changes_between_members_as_percent_of_their_mean_size": 15.7}, "RPBE against r²SCAN": {"on_each_member's_sign": {"agree": 12, "disagree": 0, "too_close_to_tell": 1}, "on_each_pair's_order": {"agree": 70, "disagree": 3, "too_close_to_tell": 5}, "mean_difference": 0.0892, "mean_absolute_difference_as_percent_of_the_mean_size": 7.5, "mean_absolute_difference_in_changes_between_members_as_percent_of_their_mean_size": 7.3}}}, {"quantity": "change in the ideal work of separation, in eV for each guest, when the interface is parted into two free faces, with the guest on the face of the other material", "methods_and_checks": [{"for": ["Mg in place of Mo", "Al in place of Mo", "Si in place of Mo", "P in place of Mo", "S in place of Mo", "Cl in place of Mo", "Ti in place of Mo", "Ni in place of Mo", "Cu in place of Mo", "Ru in place of Mo", "W in place of Mo"], "about": "r²SCAN relaxations, from a learned potential's search, with the other methods as single points on those structures, scaled to their own lattices. They're at 0 K, with one guest in a small periodic cell. A guest is kept to its named sort of site, in the bulk too, though it may prefer another. In our tests on 6 cases at interfaces, twice the area moved the lowest segregation energy by 0.04 eV on average (8% of the mean size, and at most 0.11 eV), and the change in the work of separation by 0.07 eV on average (8% of the mean size, and at most 0.18 eV). Harder searches on other potentials found a form over 0.05 eV lower, in the bulk or at the interface, in none of 20 random cases, and on the faces in 4 of 20. None of those tests had a compound wire or SiO2. This sort missed its lab check, of the sign of a guest's effect on adhesion. With the guest in the lowest form that counted on either face, r²SCAN (in some cases r²SCAN+rVV10) had the right sign in 12 of 13 cases where it lowers a measured adhesion, and in 6 of 11 where it raises one (3 of 11 before we found values on oxides' faces unsound, and stopped counting them). With the guest kept on the wire's face those were 9 of 13 and 9 of 11. Most of the measurements are loose, and a bare face can be far more reactive than a real one."}, {"for": ["Mn in place of Mo", "Co in place of Mo"], "about": "r²SCAN relaxations, from a learned potential's search, with the other methods as single points on those structures, scaled to their own lattices. They're at 0 K, with one guest in a small periodic cell. A guest is kept to its named sort of site, in the bulk too, though it may prefer another. In our tests on 6 cases at interfaces, twice the area moved the lowest segregation energy by 0.04 eV on average (8% of the mean size, and at most 0.11 eV), and the change in the work of separation by 0.07 eV on average (8% of the mean size, and at most 0.18 eV). Harder searches on other potentials found a form over 0.05 eV lower, in the bulk or at the interface, in none of 20 random cases, and on the faces in 4 of 20. None of those tests had a compound wire or SiO2. This sort missed its lab check, of the sign of a guest's effect on adhesion. With the guest in the lowest form that counted on either face, r²SCAN (in some cases r²SCAN+rVV10) had the right sign in 12 of 13 cases where it lowers a measured adhesion, and in 6 of 11 where it raises one (3 of 11 before we found values on oxides' faces unsound, and stopped counting them). With the guest kept on the wire's face those were 9 of 13 and 9 of 11. Most of the measurements are loose, and a bare face can be far more reactive than a real one."}], "members": [{"member": "Mg in place of Mo", "note": "In r²SCAN, PBEsol and RPBE, on the faces, the cell without the guest is magnetic, and the guest can change its moments. The clean MoSi2 parts more easily within itself, so this isn't where the joint would break, and its own atoms may also gain by staying on the other face.", "r²SCAN": -0.82, "PBEsol": -0.86, "RPBE": -0.75}, {"member": "Al in place of Mo", "note": "In r²SCAN, PBEsol and RPBE, on the faces, the cell without the guest is magnetic, and the guest can change its moments. The clean MoSi2 parts more easily within itself, so this isn't where the joint would break, and its own atoms may also gain by staying on the other face.", "r²SCAN": 0.0, "PBEsol": 0.07, "RPBE": 0.04}, {"member": "Si in place of Mo", "note": "In r²SCAN, PBEsol and RPBE, on the faces, the cell without the guest is magnetic, and the guest can change its moments. The clean MoSi2 parts more easily within itself, so this isn't where the joint would break, and its own atoms may also gain by staying on the other face.", "r²SCAN": -0.61, "PBEsol": -0.46, "RPBE": -0.59}, {"member": "P in place of Mo", "note": "In r²SCAN, PBEsol and RPBE, on the faces, the cell without the guest is magnetic, and the guest can change its moments. The clean MoSi2 parts more easily within itself, so this isn't where the joint would break, and its own atoms may also gain by staying on the other face.", "r²SCAN": -2.54, "PBEsol": -2.24, "RPBE": -2.41}, {"member": "S in place of Mo", "note": "In r²SCAN, PBEsol and RPBE, on the faces, the cell without the guest is magnetic, and the guest can change its moments. The clean MoSi2 parts more easily within itself, so this isn't where the joint would break, and its own atoms may also gain by staying on the other face.", "r²SCAN": -4.35, "PBEsol": -3.96, "RPBE": -4.1}, {"member": "Cl in place of Mo", "note": "In r²SCAN, PBEsol and RPBE, on the faces, the cell without the guest is magnetic, and the guest can change its moments. The clean MoSi2 parts more easily within itself, so this isn't where the joint would break, and its own atoms may also gain by staying on the other face.", "r²SCAN": -5.45, "PBEsol": -5.1, "RPBE": -5.19}, {"member": "Ti in place of Mo", "note": "In r²SCAN, at the interface, the final single point has forces of up to 0.27 eV/Å, so the form may lie somewhat lower. In r²SCAN, PBEsol and RPBE, on the faces, the cell without the guest is magnetic, and the guest can change its moments. The clean MoSi2 parts more easily within itself, so this isn't where the joint would break, and its own atoms may also gain by staying on the other face.", "r²SCAN": 2.0, "PBEsol": 2.4, "RPBE": 2.03}, {"member": "Mn in place of Mo", "r²SCAN": 1.51, "PBEsol": 2.49, "RPBE": 1.81}, {"member": "Co in place of Mo", "r²SCAN": 2.16, "PBEsol": 2.54, "RPBE": 2.07}, {"member": "Ni in place of Mo", "note": "In r²SCAN, PBEsol and RPBE, on the faces, the cell without the guest is magnetic, and the guest can change its moments. The clean MoSi2 parts more easily within itself, so this isn't where the joint would break, and its own atoms may also gain by staying on the other face.", "r²SCAN": 1.86, "PBEsol": 1.91, "RPBE": 1.5}, {"member": "Cu in place of Mo", "note": "In r²SCAN, PBEsol and RPBE, on the faces, the cell without the guest is magnetic, and the guest can change its moments. The clean MoSi2 parts more easily within itself, so this isn't where the joint would break, and its own atoms may also gain by staying on the other face.", "r²SCAN": 0.75, "PBEsol": 0.78, "RPBE": 0.41}, {"member": "Ru in place of Mo", "note": "In r²SCAN, PBEsol and RPBE, on the faces, the cell without the guest is magnetic, and the guest can change its moments. The clean MoSi2 parts more easily within itself, so this isn't where the joint would break, and its own atoms may also gain by staying on the other face.", "r²SCAN": 2.22, "PBEsol": 2.32, "RPBE": 1.87}, {"member": "W in place of Mo", "note": "In r²SCAN, PBEsol and RPBE, on the faces, the cell without the guest is magnetic, and the guest can change its moments. The clean MoSi2 parts more easily within itself, so this isn't where the joint would break, and its own atoms may also gain by staying on the other face.", "r²SCAN": 4.15, "PBEsol": 4.19, "RPBE": 3.76}], "agreement": {"margin": 0.05, "PBEsol against r²SCAN": {"on_each_member's_sign": {"agree": 12, "disagree": 0, "too_close_to_tell": 1}, "on_each_pair's_order": {"agree": 72, "disagree": 5, "too_close_to_tell": 1}, "mean_difference": 0.246, "mean_absolute_difference_as_percent_of_the_mean_size": 11.5, "mean_absolute_difference_in_changes_between_members_as_percent_of_their_mean_size": 9.0}, "RPBE against r²SCAN": {"on_each_member's_sign": {"agree": 12, "disagree": 0, "too_close_to_tell": 1}, "on_each_pair's_order": {"agree": 74, "disagree": 3, "too_close_to_tell": 1}, "mean_difference": -0.0331, "mean_absolute_difference_as_percent_of_the_mean_size": 9.3, "mean_absolute_difference_in_changes_between_members_as_percent_of_their_mean_size": 9.2}}}]}